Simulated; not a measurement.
{"formula": "Bi2MgO5", "space_group": "Pbca", "property": "point defect", "of": {"defect": "interstitial H"}, "method": {"name": "DD-RSH-CAM supercell at one k-point, with the atoms held where r²SCAN left them after a search in PBEsol, and corrected for its size", "program": "VASP 6.6.1, with our DFT code for the band gap and the permittivities, and pydefect 0.10.1 for the correction", "known_error": "Hydrogen's levels were 0.13 eV from measured ones on average in eight semiconductors."}, "notes": ["Charges from +1 to −1 were calculated, in a supercell of 128 atoms whose images lie 11.0 Å apart. There, at one mean-value k-point, away from Γ, VASP relaxed twelve defect structures with PBEsol, and then, with r²SCAN, the best at each charge that the defect held. A relaxation stops, often at its first step in the second functional, once it is predicted to gain under 4 meV more in the first or 8 meV in the second, and that gain is counted. One that runs out of steps may have up to 50 meV left. The size correction (after Kumagai and Oba) uses a static permittivity of 16 to 22 by axis.", "VASP then ran DD-RSH-CAM on three of the defect's structures and on the perfect cell, with the atoms held. Those are the states that were stable in r²SCAN or might become so, and the hybrid hasn't tested any other charge. The valence-band top is the perfect cell's highest level, moved by r²SCAN's step from its k-point to the true top, and the gap of 2.4 eV is DD-RSH-CAM's by our DFT code. These values leave out spin–orbit coupling, which hardly changes the ground state's gap. DD-RSH-CAM's share of exact exchange falls from 100% at short range to 19% at long range, which is the inverse of the crystal's electronic permittivity, and is half way between at 0.4 Å.", "Only its likeliest places were calculated, so a lower one may have been missed. Only the nearest neighbours are listed, so longer bonds may be left out.", "In our tests on nine oxides of Zn, Cd or main-group metals, DD-RSH-CAM's gap was always wider than the measured one, by 0.7 eV on average. So this gap may be too wide, and levels may lie nearer one edge or both than is given."], "caution": "Some of these results are doubtful; see the notes after them.", "structure": {"cell": {"a": 5.506, "b": 16.031, "c": 10.122}, "sites": [["Bi", "8c", 0.1134, 0.2478, 0.137], ["Bi", "8c", 0.1042, 0.0648, 0.8834], ["Mg", "8c", -0.053, 0.5987, 0.1438], ["O", "8c", 0.0262, 0.6797, 0.6889], ["O", "8c", 0.1049, 0.5119, 0.7694], ["O", "8c", 0.1806, 0.6353, 0.0058], ["O", "8c", 0.1871, 0.5512, 0.4811], ["O", "8c", 0.3197, 0.1699, 0.2714]], "relaxed_in": "r²SCAN", "starting_structure": "a calculated one from the Materials Project"}, "values": {"host_band_gap_eV": 2.39, "stable_charges": [1, -1], "further_charges_may_be_stable": true, "transition_levels": [{"charges": "+1/-1", "above_valence_band_eV": 1.93, "below_conduction_band_eV": 0.46}]}, "ground_state": {"method": "r²SCAN", "program": "our DFT code", "energy_above_hull_meV_per_atom": 34, "magnetic_order": "none"}, "notes_on_the_results": {"notes": ["As the Fermi level rises through the gap, the defect's charge goes from +1 to −1. (+1/−1) lies 1.93 eV above the valence-band top and 0.46 eV below the conduction-band bottom. It takes more than one electron at once, but there the charge 0 lies 0.05 eV higher, so near that a negative U isn't shown.", "Counting from the valence-band top, the study from r²SCAN's energies, in HSE06's gap of 1.7 eV, has (+1/0) not settled.", "At a charge of +1, it has 1 O at 1.00 Å. At a charge of −1, it has 1 O at 0.98 Å.", "The remaining notes are on the crystal's structure and ground state.", "The crystal's relaxation moved far from the starting structure.", "At its size, the gap in r²SCAN is typically 20 to 40% too narrow, by our tests, and can be under half the real one."]}, "run_times": {"this_property": ["Our DFT code, r²SCAN DFPT permittivity and Born charges with their ground state (64 atoms, 30 k-points, further k-points of its own for the field's response): 3.1 min on 16 vCPUs (AMD EPYC).", "Our DFT code, RPA@r²SCAN dielectric matrix at one q-point with its ground state (64 atoms, 2 k-points, 3,727 empty bands, 100 eV screening cutoff): 5.5 min on 16 vCPUs (AMD EPYC).", "Our DFT code, DD-RSH-CAM single point (64 atoms, 8 k-points): 2.8 min on 32 vCPUs (AMD EPYC).", "Our DFT code, DD-RSH-CAM's screened stand-in single point with band energies (64 atoms, 8 k-points, bands at 1 k-point): 6.0 min on 32 vCPUs (AMD EPYC).", "Our DFT code, r²SCAN single point (64 atoms, 12 k-points): 30 s on 4 vCPUs (Intel Xeon Platinum 8488C).", "Our DFT code, HSE06 single point with band energies (64 atoms, 8 k-points, bands at 1 k-point): 5.0 min on 32 vCPUs (AMD EPYC).", "Our DFT code, r²SCAN single point with band energies (64 atoms, 30 k-points, bands at 4 k-points): 49 s on 4 vCPUs (Intel Xeon 6975P-C).", "Our DFT code, r²SCAN DFPT Γ-point phonons, permittivity and Born charges with their ground state (64 atoms, 30 k-points, further k-points of its own for the field's response): 24 min on 16 vCPUs (AMD EPYC).", "pydefect, finite-size charge corrections, 24 runs: 2 to 8 s each on 4 vCPUs, summing to 90 s.", "Its runs, timed or not, include those on the perfect crystal, and the semilocal search for the defect's structures."]}}